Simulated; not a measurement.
{"formula": "GaAs", "space_group": "F-43m", "property": "point defect", "of": {"defect": "interstitial O"}, "method": {"name": "HSE06 supercell at one k-point, with the atoms relaxed from where r²SCAN left them after a search in PBEsol, and corrected for its size, with r²SCAN's changes of energy in a larger supercell of 128 atoms", "program": "VASP 6.6.1, with our DFT code for the band gap and the permittivities, our DFT code for the step to the valence-band top, and pydefect 0.10.1 for the correction", "known_error": "This sort of defect wasn't checked systematically, but donors' levels deeper than 0.1 eV were 0.3 eV from measured ones on average, and anion vacancies' 0.5 eV; those tests had no larger supercell and no relaxation in the hybrid. This method failed a later check on impurities of many sorts, though it would have passed without the cases in Ge. It missed 11 of 52 measured levels, and we allowed at most a fifth. With each missed one put at a band edge, it was off by 17% of the gap on average, and a guess of mid-gap by 24%. That leaves out 54 more, which it hadn't settled or hadn't been run for. Of the 33 in hosts other than Ge it missed 2, and was off by 9%, against that guess's 24%. Any check of this hybrid's levels against measurement, here or in the notes, used r²SCAN's step from the supercell's highest filled level to the valence-band top. None was repeated with the hybrid's own step, which is used here. That step is calculated in our DFT code, and is taken to be the same in VASP."}, "notes": ["Charges from 0 to −2 were calculated, in a supercell of 54 atoms whose images lie 12.0 Å apart. There, at one mean-value k-point, away from Γ, VASP relaxed eleven defect structures with PBEsol, and then, with r²SCAN, the best at each charge that the defect held. A relaxation stops, often at its first step in the second functional, once it is predicted to gain under 4 meV more in the first or 8 meV in the second, and that gain is counted. One that runs out of steps may have up to 50 meV left. The size correction (after Kumagai and Oba) uses a static permittivity of 13.6.", "Only its likeliest places were calculated, so a lower one may have been missed. Only the nearest neighbours are listed, so longer bonds may be left out."], "caution": "Some of these results are doubtful; see the notes after them.", "values": {"host_band_gap_eV": 1.35, "stable_charges": [0, -2], "further_charges_may_be_stable": true, "transition_levels": [{"charges": "0/-2", "above_valence_band_eV": 1.23, "below_conduction_band_eV": 0.12}]}, "structure": {"cell": {"a": 5.666}, "sites": [["Ga", "4a", 0, 0, 0], ["As", "4c", 0.25, 0.25, 0.25]], "relaxed_in": "r²SCAN", "starting_structure": "a measured one from the Crystallography Open Database"}, "ground_state": {"method": "r²SCAN", "program": "our DFT code", "energy_above_hull_meV_per_atom": 0, "magnetic_order": "none"}, "notes_on_the_results": {"notes": ["VASP then relaxed the perfect cell and three of the defect's structures in HSE06, on the same lattice. The perfect cell's atoms hardly moved. The valence-band top is the perfect cell's highest level, moved by HSE06's own step from its k-point to the true top, and the gap of 1.4 eV is HSE06's by our DFT code. The step from the perfect cell's highest filled level to the valence-band top is 0.21 eV, by two HSE06 runs in our DFT code on r²SCAN's structures: the perfect supercell at its one k-point, and the crystal's own cell on a k-mesh. Having only one k-point shifts that level, usually downwards through the exact exchange, and counting the step from it cancels that error.", "With r²SCAN, VASP also relaxed the states that are stable or nearly so in a larger supercell, of 128 atoms whose images lie 16.0 Å apart, and corrected them likewise. That changed their energies by +0.36 eV at 0 and −0.10 eV at −2. HSE06 wasn't run in that cell, and its energies at those charges are given the same changes. A still larger cell might move a level by up to as much again, either way.", "As the Fermi level rises through the gap, the defect's charge goes from 0 to −2. (0/−2) lies 1.23 eV above the valence-band top and 0.12 eV below the conduction-band bottom. It takes more than one electron at once, and there the charge −1 lies at most 0.12 eV higher (which is what a free electron adds to the charge of 0), so the size of any negative U isn't known. No positive state was found to be stable in the gap.", "Counting from the valence-band top, the study from r²SCAN's energies, in the same gap, has (0/−2) at 1.10 eV.", "At a charge of −2, it has 4 Ga at 2.07 Å. At a charge of 0, it has 1 As at 1.77 Å and 1 Ga at 1.81 Å.", "The defect's own relaxation in HSE06 gained 0.03 eV at 0, 0.07 eV at −1 and 0.02 eV at −2.", "No run was made at a positive charge, since the search stops where PBEsol shows no level of the defect's own for more holes, so such a state isn't ruled out. That near the conduction-band bottom, and at so high a charge, (0/−2) may not lie in the gap at all, given the error of the correction for the cell's size.", "The functionals r²SCAN, HSE06 and DD-RSH-CAM agree that this defect can turn negative (an acceptor level), and that it is stable at a charge of 0 and −2. A level counts here however deep it is, and needn't dope the crystal. Further charges may be stable in each. The one level that can be compared is (0/−2): r²SCAN, HSE06 and DD-RSH-CAM put it 81%, 91% and 85% of the way up their gaps, and differ by 10% of the gap. These results aren't independent: each hybrid starts from r²SCAN's structures and spins and tries no other charge, and r²SCAN takes HSE06's band edges. In this comparison HSE06's valence-band top rests on its own step from the supercell's k-point, and DD-RSH-CAM's on r²SCAN's, which can by itself part their levels.", "The remaining notes are on the crystal's structure and ground state.", "At its size, the gap in r²SCAN is typically 20 to 40% too narrow, by our tests, and can be under half the real one."]}, "run_times": {"this_property": ["Our DFT code, r²SCAN single point (2 atoms, 6×6×6 k-mesh): 3 s on 4 vCPUs (AMD EPYC).", "Our DFT code, HSE06 single point with band energies (2 atoms, 7×7×7 k-mesh, bands at 1 k-point): 8 s on 16 vCPUs (AMD EPYC).", "Our DFT code, r²SCAN single point with band energies (2 atoms, 7×7×7 k-mesh, bands at 4 k-points): 4 s on 4 vCPUs (AMD EPYC).", "Our DFT code, r²SCAN DFPT Γ-point phonons, permittivity and Born charges with their ground state (2 atoms, 8×8×8 k-mesh, further k-points of its own for the field's response): 16 s on 4 vCPUs (Intel Xeon).", "pydefect, finite-size charge corrections, 12 runs: 2 to 3 s each on 4 vCPUs (AMD EPYC), summing to 32 s.", "Our DFT code, HSE06 single point of the perfect supercell for the step to the valence-band top (54 atoms, 1 k-point): 38 s on 16 vCPUs (Intel Xeon).", "Our DFT code, HSE06 single point with band edges for the step to the valence-band top (2 atoms, 576 k-points): 17 s on 16 vCPUs (Intel Xeon).", "Its runs, timed or not, include those on the perfect crystal, and the semilocal search for the defect's structures."]}}